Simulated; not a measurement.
{"property": "binding of a point defect to a dislocation", "host": "AlP", "host_structure": "zinc-blende", "dislocation": "30° Shockley partial", "burgers_vector": "1/6⟨112⟩, 2.24 Å long", "line": "⟨110⟩", "glide_plane": "{111}", "core": "P core", "form": "glide set, with its core atoms paired along the line", "defect": "B in place of Al", "series": ["Substitutes for Al, and its vacancy, at the 30° Shockley partial (P core) in AlP, by defect", "B in place of Al at the dislocations of AlP, by dislocation"], "definition": "The defect's energy in the perfect crystal less that at its best place found at the core, each over the same cell without it, so that a positive value means attraction. The defect is defined by the atoms added and removed, and may take any shape. The main value has the Fermi level at the middle of each method's own gap, and on each side the charge that HSE06 makes stable there, among those found. The cores' own bands keep their filling.", "cell": "A periodic cell of 576 atoms, 15.5 Å long along the line, has two straight dislocations of opposite sign, joined by a ribbon of intrinsic stacking fault. Each lies 19 Å from the nearest other, and the cell was strained to cancel its mean stress, except along the line. The two cores are chemically unlike, and can carry opposite charges, which shifts each one's electrostatic potential. One dislocation takes the defect.", "method": "Plane-wave PAW DFT in our DFT code, at 0 K, with no vibrations or spin–orbit coupling. Every run has a cutoff of 330 eV (the middle of its fade, and below the program's default for many elements) and Gaussian smearing of 0.01 eV. r²SCAN relaxed the structures, at its own lattice. The values in HSE06 and a dielectric-dependent r²SCAN hybrid (13.6% exact exchange, which is 1/ε∞ in r²SCAN) are single points on those. Each supercell's energy follows our DFT code's search for lower electronic states, magnetic ones included. The reference is a perfect supercell of 576 atoms with the same length along the line. Forces are under 0.02 eV/Å, at the k-point (¼, ¼, ¼). Charged cells have Kumagai and Oba's correction, with r²SCAN's static permittivity (a mean of 9.5), and the two cells are aligned by the potential at the atoms farthest from the cores. A charge counts only where our own test finds its carriers bound to the defect, and not spread through the cell or along a core. A carrier that only a hybrid's own relaxation would trap is missed.", "search": "At the core the learned potential PET-MAD made 67 relaxations, from unlike sites and from random leaps. At each charge of the main search another learned potential relaxed 47 starts. DFT relaxed 15 structures: the lowest of those and some sites picked for their strain or bonding, and at other charges its own lowest and some with a bond opened. The perfect crystal was searched likewise, with 5 in DFT.", "known_errors": "This kind of calculation missed its small check against measurements. In Si, r²SCAN binds neutral O 44% and neutral B 90% more strongly than measured, and neutral Au 53% more weakly, though measurements average over sites. A weaker check of sites, mostly against images of nitride alloys, passed with 9 of 10: in eight cases in GaN, AlN and diamond (four from one experiment) r²SCAN puts the solute on the observed side of the core, as its size alone would, and in GaN it picks the dislocation that gathers more Al, but not the one that gathers more Mg. Binding energies in other hosts, and the charge levels, are unchecked. In 15 repeats, a cell with 1.8 times the atoms changed r²SCAN's binding by 0.025 eV (3%) on average, and by up to 0.08 eV (20%) for a charged dopant in GaAs. In 5, a longer line changed it by 0.016 eV (1%) on average. In 29 random cases, two searches from different seeds, one twice as wide and neither with exchanges of atoms, gave main values within 0.05 eV in 25. For a vacancy and an interstitial in SiC they differed by 0.6 and 0.7 eV (19 and 66%). In 6 cases the energy at some charge differed by over 0.1 eV, so the other charges and the levels are less sure. On 67 bindings in 14 semiconductors, r²SCAN in VASP differed by 0.024 eV (2%) on average, and at most by 0.18 eV (43%), for Cu in InP. That leaves out five in which VASP ended in another spin state, and those in which it gave no value. In 58 tests of r²SCAN, PBEsol and RPBE on small cells, these settings gave forces within 0.5% of those at 600 eV with the default cores.", "doubts": ["Some of these results are doubtful; see the notes after them."], "charge": {"at_the_core": 0, "in_the_perfect_crystal": 0}, "binding_energy_eV": {"r²SCAN": 0.36, "HSE06": 0.37, "dielectric-dependent r²SCAN hybrid": 0.37}, "agreement": "All find attraction. They span 0.01 eV, or 3% of their mean size.", "by_charge": {"+2": {"r²SCAN at the core": "changes the other dislocation's bonds, probably by passing carriers to it", "r²SCAN in the perfect crystal": "leaves holes in a band"}, "0": {"r²SCAN at the core": "4 P at 2.02–2.08 Å, 0.0 μB", "r²SCAN in the perfect crystal": "4 P at 2.08 Å, 0.0 μB", "binding_eV": {"r²SCAN": 0.36, "HSE06": 0.37}}, "−2": {"r²SCAN at the core": "4 P at 2.02–2.08 Å, 0.0 μB, but not stable while the clean core is neutral, so the core itself may hold these carriers", "r²SCAN in the perfect crystal": "leaves electrons in a band"}}, "charge_levels": {"about": "Transitions between the charges that count, in eV above the perfect crystal's valence edge, so with no shallow, hydrogen-like ones. HSE06 has only the charges that r²SCAN makes stable, or nearly so, in or near its gap, at the core or in the crystal. The core's are given only within the window in which the clean core stays neutral, as judged by the clean array's bands and by opening a bond to trap two carriers.", "r²SCAN": {"crystal's_gap": 1.92, "in_the_perfect_crystal": "none found", "window": [1.04, 1.38], "at_the_core": "none found", "binding_eV_with_the_Fermi_level_at_the_window's_ends": [0.36, 0.42]}, "HSE06": {"crystal's_gap": 2.28, "in_the_perfect_crystal": "none found", "window": [1.08, 1.72], "at_the_core": "none found", "binding_eV_with_the_Fermi_level_at_the_window's_ends": [0.37, 0.42]}}, "by_place": {"about": "r²SCAN's binding at each unlike place that it relaxed, with the charge 0 there and in the perfect crystal. It leaves out 1 where the defect didn't hold that charge or the other dislocation changed, which may be lower.", "columns": ["x from the core's middle (Å)", "y", "the clean site's volume (% over the crystal's)", "nearest atoms", "binding (eV)"], "rows": [[0.9, -6.2, -2.7, "4 P at 2.02–2.08 Å", 0.36], [-0.3, -3.0, 0.4, "4 P at 2.01–2.16 Å", 0.26], [1.8, 0.2, -0.5, "4 P at 2.03–2.14 Å", 0.21], [-8.6, 9.8, 0.1, "4 P at 2.07–2.09 Å", -0.01, "between the dislocations"], [1.8, 0.2, 8.7, "4 P at 2.06–2.17 Å", -0.44]]}, "structures_in_r²SCAN": {"about": "Of the main states. Atoms are given in Å from the guest, with z along the line, and at the core y normal to {111}. The crystal's nearest neighbours are 2.37 Å apart. A Löwdin charge depends on its basis, and suits only a comparison of the two places.", "clean_core": {"period_ang": 7.75, "in_7.75_ang_of_line": {"rings_of_3_4_5_or_7_atoms": {"5": 3}, "atoms_without_their_four_usual_neighbours": {"P bonded to 3 Al and 1 P": 2}}, "shortest_and_longest_bonds_ang": {"Al–P": [2.32, 2.46], "P–P": [2.28, 2.28]}, "least_and_greatest_bond_angle_deg": [90, 125]}, "at_the_core": {"ang_from_the_core's_middle": 6.2, "side": "the extra half-plane's (compressed)", "clean_site's_Voronoi_volume_percent_over_the_crystal's": -2.7, "clean_site's_neighbours": {"P": 4}, "electron's_potential_energy_at_the_clean_site_over_the_far_atoms'_eV": 0.06, "nearest_atoms": "4 P at 2.02–2.08 Å", "ang_off_its_site": 0.06, "host_atoms_that_moved_over_0.3_bonds": 0, "Lowdin_charge_e": -0.38, "moment_added_to_the_cell_muB": 0.0, "atoms": ["B 0.00 0.00 0.00", "P 0.01 2.02 -0.01", "P 0.96 -0.63 1.70", "P -1.97 -0.64 0.09", "P 0.95 -0.63 -1.74", "Al 3.25 0.08 1.76", "Al 1.08 -3.02 1.86", "Al -1.15 3.05 -1.78", "Al -1.12 3.04 1.82", "Al -2.19 -3.02 0.07", "Al -3.29 0.03 -1.77", "Al 1.08 -3.02 -1.93", "Al -0.05 0.10 3.79", "Al -0.05 0.10 -3.79", "Al 2.14 3.13 -0.18", "Al 3.24 0.07 -2.02", "Al -3.28 0.04 2.01"]}, "in_the_perfect_crystal": {"nearest_atoms": "4 P at 2.08 Å", "ang_off_its_site": 0.0, "host_atoms_that_moved_over_0.3_bonds": 0, "Lowdin_charge_e": -0.36, "moment_added_to_the_cell_muB": 0.0, "relaxation_volume_from_the_cell's_pressure_ang3": -20.7, "atoms": ["B 0.00 0.00 0.00", "P 0.00 2.08 0.00", "P -1.96 -0.69 0.00", "P 0.98 -0.69 1.70", "P 0.98 -0.69 -1.70", "Al -1.09 3.08 1.90", "Al -1.09 3.08 -1.90", "Al -3.27 0.00 1.90", "Al -3.27 0.00 -1.90", "Al -2.17 -3.09 0.00", "Al 2.19 3.08 0.00", "Al 1.09 -3.09 1.89", "Al 1.09 -3.09 -1.89", "Al 3.28 0.01 1.89", "Al 3.28 0.01 -1.89", "Al 0.00 0.00 3.79", "Al 0.00 0.00 -3.79"]}}, "notes_on_the_results": {"doubts": ["In r²SCAN the clean cell would itself take up charge at that Fermi level, so the neutral line isn't the true reference there."]}, "run_times": ["r²SCAN relaxation of the host alone in the dipole's cell, with a search for lower electronic states, in our DFT code (576 atoms): 26 s on one H100.", "a search of a defect's sites and shapes, with the learned potential PET-MAD, 2 runs (576 atoms): 231 to 319 s each on 16 vCPUs (AMD EPYC 9755).", "r²SCAN relaxation of the defect in the dipole's cell, with a search for lower electronic states, in our DFT code, 15 runs (576 atoms): 25 to 107 s each on one H100.", "relaxations with a learned potential, and not DFT, 6 runs (576 atoms): 2 to 10 s each on one shared H100.", "r²SCAN relaxation of the host after the guest has left, in the dipole's cell, with a search for lower electronic states, in our DFT code, 2 runs (576 atoms): 39 to 42 s each on one H100.", "HSE06 single point of the defect in the dipole's cell, with a search for lower electronic states, in our DFT code, 2 runs (576 atoms): 45 to 46 s each on one H100.", "HSE06 single point of the host alone in the dipole's cell, with a search for lower electronic states, in our DFT code (576 atoms): 45 s on one H100.", "r²SCAN relaxation of carriers that the clean core traps, in the dipole's cell, with a search for lower electronic states, in our DFT code, 2 runs (576 atoms): 28 to 35 s each on one H100.", "HSE06 single point of carriers that the clean core traps, in the dipole's cell, with a search for lower electronic states, in our DFT code (576 atoms): 48 s on one H100.", "dielectric-dependent r²SCAN hybrid single point of the defect in the dipole's cell, with a search for lower electronic states, in our DFT code (576 atoms): 65 s on one H100.", "dielectric-dependent r²SCAN hybrid single point of the host alone in the dipole's cell, with a search for lower electronic states, in our DFT code (576 atoms): 65 s on one H100.", "r²SCAN relaxation of the host alone in the perfect supercell, with a search for lower electronic states, in our DFT code (576 atoms): 24 s on one H100.", "r²SCAN relaxation of the defect in the perfect supercell, with a search for lower electronic states, in our DFT code, 5 runs (576 atoms): 24 to 31 s each on one H100.", "HSE06 single point of the defect in the perfect supercell, with a search for lower electronic states, in our DFT code (576 atoms): 47 s on one H100.", "HSE06 single point of the host alone in the perfect supercell, with a search for lower electronic states, in our DFT code (576 atoms): 44 s on one H100.", "dielectric-dependent r²SCAN hybrid single point of the defect in the perfect supercell, with a search for lower electronic states, in our DFT code (576 atoms): 66 s on one H100.", "dielectric-dependent r²SCAN hybrid single point of the host alone in the perfect supercell, with a search for lower electronic states, in our DFT code (576 atoms): 68 s on one H100."]}